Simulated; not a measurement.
{"formula": "Bi2CoSnO6", "space_group": "P2_1/c", "property": "magnetic ground state among collinear orders", "method": {"name": "r²SCAN+U (U = 2.3 eV on Co)", "program": "dft", "known_error": "On oxides and halides with a U in our tests, it told rightly whether a magnet has a net moment or is an antiferromagnet in 158 of 184, missed measured ordered moments by 0.3 μB on average, and gave an order to 10 of 11 that really have none. Its competing phases and elements may have used one too. Put on one zero, their energies agreed within 0.13 meV per atom in nine of ten, but about one magnetic run in fifty ended in another state."}, "notes": ["The moments are spins alone, and a site's is that within a sphere whose radius is about 0.4 of its atom's shortest bond.", "The values with spin–orbit coupling rest on a further run, with no atom moved and the spins started along c. All the others leave it out.", "In our tests on oxides, the gap in r²SCAN with a U missed measured ones by 0.5 eV on average, and was about as often too wide as too narrow.", "With spin–orbit coupling a gap in r²SCAN+U is usually too narrow, so it needn't be nearer the real one than the gap without."], "caution": "Some of these results are doubtful; see the notes after them.", "values": {"magnetic_order": "antiferromagnetic", "kind_of_order_is_decided_in_this_method": true, "net_moment_μB_per_formula_unit": 0.0, "site_moments_μB": {"Co": [2.62, -2.62]}, "with_spin_orbit": {"sizes_of_spin_moments_μB": {"Co": 2.62}}, "without_it_on_the_same_k_points": {"sizes_of_spin_moments_μB": {"Co": 2.62}}, "list_of_orders": [{"order": "the ground state's order (spins opposed in all of the Co–Co pairs at 5.52 Å, half at 5.63 Å and all at 5.89 Å)", "energy_meV_per_magnetic_atom": -3.6}, {"order": "spins opposed in none of the Co–Co pairs at 5.52 Å, all at 5.63 Å and none at 5.89 Å", "energy_meV_per_magnetic_atom": -3.0}, {"order": "spins opposed in none of the Co–Co pairs at 5.52 Å, half at 5.63 Å and all at 5.89 Å", "energy_meV_per_magnetic_atom": -2.6}, {"order": "spins opposed in all of the Co–Co pairs at 5.52 Å, all at 5.63 Å and none at 5.89 Å", "energy_meV_per_magnetic_atom": -2.3}, {"order": "parallel spins", "energy_meV_per_magnetic_atom": 0}]}, "structure": {"cell": {"a": 5.52, "b": 5.895, "c": 9.603, "beta": 124.59}, "sites": [["Bi", "4e", 0.2408, 0.0475, 0.751], ["Co", "2a", 0, 0, 0], ["Sn", "2d", 0.5, 0, 0.5], ["O", "4e", 0.1361, 0.1825, 0.4506], ["O", "4e", 0.2743, 0.696, 0.4475], ["O", "4e", 0.3668, 0.0367, 0.2507]], "relaxed_in": "r²SCAN+U (U = 2.3 eV on Co)", "starting_structure": "a calculated one from the Alexandria database"}, "ground_state": {"method": "r²SCAN+U", "program": "dft", "energy_above_hull_meV_per_atom": 50}, "notes_on_the_results": {"notes": ["By their coarse meshes of k-points, the list's energies can be several meV off.", "Spins are opposed in all of the Co–Co pairs at 5.52 Å and in half at 5.63 Å. The spins form alternating (1 1 −1) layers, 4.0 Å apart.", "This is the lowest state found from nine collinear starts. The list's distances and energies, per Co, are from rougher runs with fewer k-points, on the structure relaxed from parallel spins. With the full k-points, and relaxed only where that promised a gain, this state lies 3.5 meV per Co below parallel spins. Relaxing this order promised next to no gain, so its structure is the one to which the parallel start relaxed. The list leaves out further states, from −2.2 up.", "The electrons with a U may settle in several states, and this is the lowest that a search found in this cell.", "The ground state's band edges weren't searched for again with spin–orbit coupling, so its gap with that may be too wide."]}}